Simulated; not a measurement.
{"material": "amorphous SiO₂/largely crystalline HfO₂ with an oxide layer of 50% Ba and 50% In", "family": "dipole layers between amorphous silica and largely crystalline hafnia", "design": {"dopant": "In", "codopant": "Ba", "share": 50}, "added_cations_1e14_per_cm2": {"Ba": 3.63, "In": 3.63}, "method": "Learned potentials made this structure. NEP89 quenched the two films, and PET-MAD relaxed them, and then, with every mass set to 25 u, melted the middle of the stack at 5000 K, held it at 3200 K for 4.5 ps, cooled it to 1400 K in 9 ps and then to 100 K, and relaxed it. r²SCAN at 500 eV (PAW, Γ point, dipole correction) then relaxed it for up to 12 steps, towards 0.12 eV/Å. Atoms tagged 0 stayed where the potentials put them, and those tagged 2 moved as one body. The undoped stacks' and crystalline oxides' values were calculated beforehand in the DFT code, with the same PAW files. A threshold shift is the vacuum step of a blank, which is the same stack with a layer of HfO₂, less this stack's.", "check_against_measurements": "This method missed its check: for six elements, differences between mean shifts were 0.32 V off, where 0.25 was allowed and predicting no change gives 0.44. That supports a large change's direction, and not its size. The other quantities are unchecked. No measured shift was compared for Ba. No measured shift was compared for In.", "limits": "There is no silicon channel, gate metal or fixed charge, and the layer was put at the interface by hand. The potentials have no explicit long-range electrostatics. PET-MAD's energies favour large dipoles more than r²SCAN's do, so it probably exaggerates differences between layers. The slab's free faces can set its gap. The melt's height is fixed by an assumed volume for each oxide, which the added thickness mostly repeats.", "note": "This is one small glass. Its step scatters from glass to glass by 0.6 to 1.2 V, depending on the layer, so only the mean of many is a prediction. A state's shares are as the DFT code divides it among the atoms, and another division would give other shares.", "zero_of_the_shifts": "The blank only adds HfO₂ to HfO₂, which should shift nothing, yet its vacuum step lies 0.26 ± 0.05 V from that of the stack with no layer, for an unknown cause. So the zero of these shifts is unsure by about that much, and those from the blank were mostly more negative than the measured ones.", "threshold_shift_of_all_cells_V": {"mean": -0.942, "standard_error": 0.076, "cells": 127, "mean_from_the_stack_with_no_layer": -0.672}, "r2SCAN": {"vacuum_step_hafnia_less_silica_eV": 1.107, "slab_gap_eV": 2.611, "highest_filled_state_shares": {"O": 0.96, "Si": 0.0, "Hf": 0.04, "Ba": 0.0, "In": 0.0}, "lowest_empty_state_shares": {"O": 0.59, "Si": 0.1, "Hf": 0.02, "Ba": 0.05, "In": 0.25}, "threshold_shift_V": -2.082, "largest_force_left_eV_per_angstrom": 0.381, "dopants": {"Ba": {"effective_coordination_number": 5.07, "oxygen_bond_angstrom": 2.668, "share_of_its_oxygens_on_Si": 0.45, "share_of_its_oxygens_on_Hf": 0.65}, "In": {"effective_coordination_number": 4.63, "oxygen_bond_angstrom": 2.102, "share_of_its_oxygens_on_Si": 0.22, "share_of_its_oxygens_on_Hf": 0.72}}, "Si_O_Si_bridges": 44, "oxygens_on_one_Si": 8, "O_O_bonds": 0}, "structure_from_the_learned_potentials": {"cell_angstrom": [10.5, 10.5, 29.0], "elements": "O O O O O O Si O Si Si Si O O O O O Si Si Si O O O O O O Si Si Si O O O Si O O O O Si O O O O Si O O O O Si Si O O Si Si O O Si O O O O O Si Si Si Si O O O Si O O O Si O O Hf O O Hf O Hf O O O Hf O Hf O O O O Hf O Hf Hf Hf Hf O O O O O O Hf O O O Hf O Hf O O O O Hf O O Hf Hf O O O Hf O O Hf O Hf O O O Hf Hf O O O Hf Hf O O O O Hf O O Ba O O In O O O In In In O O O O Ba O Ba Ba", "tags": "101110011011010001010010011000100001011110010000100011110011111001010101211122122221221112212111211211222111121122221212211221122111221221112221111111111111111111", "positions_angstrom": [[8.156, 2.58, 9.978], [5.072, 6.774, 6.5], [5.727, 5.811, 9.65], [9.497, 3.42, 12.218], [4.57, 2.012, 15.969], [7.881, 7.636, 6.162], [1.552, 8.604, 6.505], [5.444, 8.25, 10.758], [4.214, 5.36, 9.838], [4.148, 9.952, 6.338], [8.118, 10.358, 11.615], [3.488, 6.389, 10.876], [2.979, 3.093, 6.407], [1.422, 8.07, 11.752], [3.766, 5.393, 8.23], [9.77, 1.144, 8.594], [4.413, 2.364, 6.638], [5.533, 8.735, 12.304], [8.202, 1.289, 8.998], [6.795, 3.75, 11.855], [1.189, 4.68, 7.989], [5.832, 3.13, 6.33], [9.627, 9.805, 11.947], [2.469, 7.542, 7.37], [9.342, 5.638, 5.441], [1.901, 6.56, 11.232], [3.844, 0.788, 11.948], [9.357, 4.074, 5.888], [6.7, 7.83, 8.354], [0.802, 9.751, 7.368], [1.374, 6.463, 9.69], [0.252, 5.694, 8.85], [4.373, 0.968, 5.79], [9.897, 6.681, 7.849], [2.63, 5.498, 5.906], [7.584, 6.9, 10.751], [3.447, 0.871, 8.792], [7.984, 1.328, 12.257], [0.799, 10.012, 10.025], [2.569, 1.413, 12.661], [1.407, 5.308, 12.107], [7.42, 2.819, 6.61], [1.883, 1.278, 8.608], [5.136, 1.78, 11.962], [0.444, 3.66, 5.8], [4.423, 2.023, 8.227], [1.805, 4.212, 6.532], [0.62, 0.262, 8.608], [9.357, 6.519, 12.506], [3.784, 10.035, 7.93], [9.432, 7.019, 6.309], [6.34, 7.835, 6.776], [5.409, 7.705, 13.558], [9.663, 5.268, 10.006], [6.356, 7.264, 9.831], [4.265, 3.941, 10.699], [8.34, 2.939, 5.202], [7.462, 1.465, 7.544], [4.421, 9.892, 12.597], [3.593, 0.566, 10.347], [5.2, 3.405, 12.018], [9.118, 6.557, 10.941], [4.642, 7.225, 15.026], [3.541, 6.37, 6.955], [8.438, 3.956, 7.286], [7.028, 9.444, 12.423], [2.795, 9.296, 5.632], [8.118, 2.837, 11.618], [5.598, 9.187, 6.212], [7.828, 0.008, 9.978], [0.24, 7.899, 5.766], [0.198, 8.925, 11.063], [7.877, 3.239, 21.78], [1.27, 8.419, 19.719], [2.474, 6.734, 19.656], [3.062, 7.345, 14.86], [7.877, 10.24, 21.78], [4.039, 1.486, 22.277], [3.801, 3.4, 18.169], [1.373, 6.735, 23.372], [7.921, 1.488, 23.737], [10.405, 6.737, 21.978], [10.404, 3.236, 21.98], [7.664, 3.284, 19.697], [2.668, 4.985, 23.748], [1.374, 3.235, 23.372], [1.004, 3.29, 18.12], [3.795, 8.466, 20.093], [8.934, 3.4, 18.114], [7.92, 4.987, 23.735], [6.628, 3.234, 23.367], [6.269, 10.224, 17.844], [9.291, 4.986, 22.264], [2.44, 3.214, 19.681], [5.073, 5.126, 18.403], [7.576, 10.304, 19.54], [0.227, 1.485, 23.793], [1.171, 6.457, 17.984], [1.279, 4.989, 20.055], [5.481, 1.484, 23.798], [6.356, 6.802, 18.083], [5.242, 8.321, 16.095], [1.374, 10.234, 23.373], [0.227, 4.986, 23.794], [2.627, 6.738, 21.791], [6.486, 8.582, 19.812], [10.389, 4.968, 18.633], [9.049, 4.984, 20.179], [5.055, 8.539, 18.289], [10.403, 10.235, 21.981], [3.698, 10.164, 18.087], [3.752, 1.482, 20.113], [5.152, 10.235, 21.985], [6.628, 6.734, 23.366], [2.668, 1.488, 23.749], [5.48, 8.484, 23.798], [5.575, 3.649, 15.346], [9.291, 1.486, 22.265], [6.516, 1.68, 19.478], [2.626, 3.24, 21.789], [7.878, 6.739, 21.78], [7.67, 6.822, 19.668], [1.056, 4.868, 15.108], [2.668, 8.487, 23.746], [4.04, 8.485, 22.275], [10.167, 1.727, 16.306], [10.308, 8.553, 18.264], [5.481, 4.985, 23.798], [7.92, 8.486, 23.734], [6.511, 4.949, 19.833], [2.4, 10.23, 19.627], [10.319, 1.421, 18.353], [0.226, 8.484, 23.794], [5.152, 3.235, 21.985], [8.985, 10.195, 18.122], [6.628, 10.234, 23.367], [9.291, 8.485, 22.264], [9.08, 6.653, 18.207], [9.011, 1.521, 20.061], [9.015, 8.479, 20.071], [5.152, 6.734, 21.983], [4.039, 4.985, 22.276], [2.626, 10.241, 21.79], [3.82, 5.044, 20.134], [7.88, 7.026, 15.856], [8.726, 4.889, 15.032], [9.787, 7.884, 10.26], [8.72, 3.116, 15.998], [7.088, 2.486, 14.935], [3.808, 6.761, 18.105], [4.698, 3.863, 13.464], [10.208, 4.995, 13.531], [4.86, 1.492, 18.158], [1.427, 6.759, 15.881], [10.388, 8.08, 16.286], [1.267, 1.488, 19.848], [0.992, 10.278, 18.053], [5.219, 5.754, 15.453], [1.999, 2.499, 15.494], [6.272, 3.934, 17.259], [6.097, 0.122, 15.117], [1.275, 2.89, 11.037]]}, "structure_after_r2SCAN": {"cell_angstrom": [10.5, 10.5, 29.0], "elements": "O O O O O O Si O Si Si Si O O O O O Si Si Si O O O O O O Si Si Si O O O Si O O O O Si O O O O Si O O O O Si Si O O Si Si O O Si O O O O O Si Si Si Si O O O Si O O O Si O O Hf O O Hf O Hf O O O Hf O Hf O O O O Hf O Hf Hf Hf Hf O O O O O O Hf O O O Hf O Hf O O O O Hf O O Hf Hf O O O Hf O O Hf O Hf O O O Hf Hf O O O Hf Hf O O O O Hf O O Ba O O In O O O In In In O O O O Ba O Ba Ba", "tags": "101110011011010001010010011000100001011110010000100011110011111001010101211122122221221112212111211211222111121122221212211221122111221221112221111111111111111111", "positions_angstrom": [[8.194, 2.6, 9.93], [5.072, 6.774, 6.5], [5.714, 5.852, 9.676], [9.469, 3.553, 12.147], [4.928, 2.596, 15.52], [7.881, 7.636, 6.162], [1.552, 8.604, 6.505], [5.396, 8.393, 10.601], [4.204, 5.386, 9.834], [4.148, 9.952, 6.338], [8.147, 10.389, 11.556], [3.49, 6.41, 10.881], [2.979, 3.093, 6.407], [1.414, 8.076, 11.716], [3.766, 5.393, 8.23], [9.77, 1.144, 8.594], [4.413, 2.364, 6.638], [5.539, 8.805, 12.165], [8.202, 1.289, 8.998], [6.8, 3.802, 11.682], [1.189, 4.68, 7.989], [5.832, 3.13, 6.33], [9.632, 9.805, 11.906], [2.469, 7.542, 7.37], [9.342, 5.638, 5.441], [1.911, 6.553, 11.276], [3.874, 0.863, 11.918], [9.357, 4.074, 5.888], [6.7, 7.83, 8.354], [0.802, 9.751, 7.368], [1.371, 6.391, 9.738], [0.252, 5.694, 8.85], [4.373, 0.968, 5.79], [9.897, 6.681, 7.849], [2.63, 5.498, 5.906], [7.564, 7.031, 10.743], [3.447, 0.871, 8.792], [8.036, 1.369, 12.171], [0.852, 10.051, 10.033], [2.584, 1.512, 12.551], [1.416, 5.325, 12.188], [7.42, 2.819, 6.61], [1.883, 1.278, 8.608], [5.138, 1.891, 12.018], [0.444, 3.66, 5.8], [4.423, 2.023, 8.227], [1.805, 4.212, 6.532], [0.62, 0.262, 8.608], [9.488, 6.838, 12.339], [3.784, 10.035, 7.93], [9.432, 7.019, 6.309], [6.34, 7.835, 6.776], [5.5, 7.607, 13.222], [9.598, 5.35, 9.969], [6.319, 7.318, 9.823], [4.241, 3.937, 10.61], [8.34, 2.939, 5.202], [7.462, 1.465, 7.544], [4.452, 9.959, 12.539], [3.686, 0.585, 10.324], [5.213, 3.522, 11.934], [9.111, 6.715, 10.804], [4.735, 7.46, 14.736], [3.541, 6.37, 6.955], [8.438, 3.956, 7.286], [7.039, 9.492, 12.319], [2.795, 9.296, 5.632], [8.124, 2.892, 11.564], [5.598, 9.187, 6.212], [7.822, 0.002, 9.931], [0.24, 7.899, 5.766], [0.208, 8.941, 11.024], [8.181, 3.949, 21.104], [1.546, 9.148, 19.128], [2.709, 7.45, 19.018], [3.178, 7.361, 14.355], [8.18, 10.95, 21.104], [4.342, 2.196, 21.601], [3.993, 4.152, 17.457], [1.677, 7.444, 22.696], [8.225, 2.198, 23.061], [10.709, 7.446, 21.302], [10.708, 3.946, 21.304], [7.907, 3.959, 18.994], [2.972, 5.695, 23.072], [1.677, 3.944, 22.696], [1.302, 3.981, 17.498], [4.078, 9.169, 19.445], [9.268, 4.0, 17.466], [8.224, 5.697, 23.059], [6.932, 3.944, 22.69], [6.59, 10.791, 17.222], [9.594, 5.696, 21.588], [2.718, 3.949, 19.029], [5.323, 5.788, 17.766], [7.893, 10.954, 18.917], [0.531, 2.195, 23.117], [1.369, 7.317, 17.354], [1.542, 5.725, 19.313], [5.785, 2.194, 23.122], [6.631, 7.458, 17.436], [5.298, 8.76, 15.522], [1.678, 10.944, 22.697], [0.53, 5.696, 23.118], [2.931, 7.448, 21.115], [6.781, 9.221, 19.22], [10.645, 5.673, 17.877], [9.339, 5.659, 19.453], [5.331, 9.175, 17.739], [10.707, 10.945, 21.305], [4.024, 10.824, 17.447], [4.053, 2.22, 19.426], [5.455, 10.945, 21.309], [6.931, 7.444, 22.69], [2.972, 2.198, 23.073], [5.784, 9.194, 23.122], [6.115, 4.139, 14.981], [9.595, 2.195, 21.589], [6.83, 2.273, 18.92], [2.93, 3.95, 21.113], [8.182, 7.449, 21.103], [7.947, 7.465, 19.012], [0.493, 5.645, 15.189], [2.972, 9.197, 23.07], [4.344, 9.195, 21.599], [10.692, 2.382, 15.651], [10.574, 9.279, 17.661], [5.784, 5.695, 23.121], [8.224, 9.196, 23.058], [6.781, 5.651, 19.209], [2.706, 10.917, 18.973], [10.664, 2.108, 17.76], [0.53, 9.194, 23.118], [5.455, 3.945, 21.309], [9.296, 10.951, 17.474], [6.932, 10.944, 22.691], [9.595, 9.195, 21.588], [9.313, 7.337, 17.506], [9.321, 2.224, 19.407], [9.311, 9.18, 19.375], [5.456, 7.444, 21.307], [4.342, 5.694, 21.6], [2.93, 10.951, 21.114], [4.098, 5.727, 19.468], [8.118, 7.65, 15.238], [8.181, 5.153, 14.548], [9.81, 7.998, 10.072], [9.003, 3.433, 15.485], [7.407, 2.687, 14.514], [4.052, 7.436, 17.506], [4.797, 4.221, 13.286], [10.017, 5.222, 13.401], [5.196, 2.161, 17.601], [1.402, 7.577, 15.269], [10.45, 8.922, 15.604], [1.582, 2.177, 19.215], [1.312, 10.942, 17.418], [5.323, 6.077, 15.4], [2.483, 3.563, 15.173], [6.62, 4.274, 16.971], [6.142, 0.579, 14.679], [1.229, 2.884, 11.044]]}, "run_times": ["melt and quench of 2 cells with the learned potential PET-MAD, 64 runs (162 atoms): 2,210 to 11,181 s each on 4 vCPUs (AMD EPYC, Intel Xeon).", "r²SCAN relaxation, 127 runs (162 atoms): 112 to 1,257 s each on 16 vCPUs (AMD EPYC, Intel Xeon).", "HSE06 single point, 4 runs (162 atoms): 539 to 985 s each on 16 vCPUs (AMD EPYC, Intel Xeon)."]}